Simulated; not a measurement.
{"formula": "BaPt2S3", "space_group": "P4_12_12", "property": "point defect", "of": {"defect": "interstitial H"}, "method": {"name": "DD-RSH-CAM supercell at one k-point, with the atoms held where r²SCAN left them after a search in PBEsol, and corrected for its size", "program": "VASP 6.6.1, with our DFT code for the band gap and the permittivities, and pydefect 0.10.1 for the correction", "known_error": "Hydrogen's levels were 0.13 eV from measured ones on average in eight semiconductors."}, "notes": ["Charges from +1 to −1 were calculated, in a supercell of 48 atoms whose images lie 9.6 Å apart. There, at one mean-value k-point, away from Γ, VASP relaxed 13 defect structures with PBEsol, and then, with r²SCAN, the best at each charge that the defect held. A relaxation stops, often at its first step in the second functional, once it is predicted to gain under 4 meV more in the first or 8 meV in the second, and that gain is counted. One that runs out of steps may have up to 50 meV left. The size correction (after Kumagai and Oba) uses a static permittivity of 13.5 to 17.0 by axis.", "Only its likeliest places were calculated, so a lower one may have been missed. Only the nearest neighbours are listed, so longer bonds may be left out.", "The remaining notes are on the crystal's structure and ground state.", "The gap in r²SCAN is typically 20 to 30% too narrow, by our tests."], "caution": "Some of these results are doubtful; see the notes after them.", "values": {"host_band_gap_eV": 2.49, "stable_charges": [1, -1], "further_charges_may_be_stable": true, "transition_levels": [{"charges": "+1/-1", "above_valence_band_eV": 1.72, "below_conduction_band_eV": 0.77}]}, "structure": {"cell": {"a": 6.815, "c": 12.387}, "sites": [["Ba", "4a", 0.1768, 0.1768, 0], ["Pt", "8b", 0.0062, 0.25, 0.3749], ["S", "4a", 0.7444, 0.7444, 0], ["S", "8b", 0.165, 0.256, 0.7461]], "relaxed_in": "r²SCAN", "starting_structure": "a measured one from the Crystallography Open Database"}, "ground_state": {"method": "r²SCAN", "program": "our DFT code", "energy_above_hull_meV_per_atom": 0, "magnetic_order": "none"}, "notes_on_the_results": {"notes": ["VASP then ran DD-RSH-CAM on three of the defect's structures and on the perfect cell, with the atoms held. Those are the states that were stable in r²SCAN or might become so, and the hybrid hasn't tested any other charge. The valence-band top is the perfect cell's highest level, moved by r²SCAN's step from its k-point to the true top, and the gap of 2.5 eV is DD-RSH-CAM's by our DFT code. These values leave out spin–orbit coupling, which narrows the ground state's gap by 0.02 eV. DD-RSH-CAM's share of exact exchange falls from 100% at short range to 13% at long range, which is the inverse of the crystal's electronic permittivity, and is half way between at 0.4 Å. Where a band edge is made of d levels whose shell isn't full, DD-RSH-CAM's gap can be far too wide: by 1 to 3 eV in the monoxides from MnO to NiO (Liu et al., 2020, J. Phys.: Condens. Matter 32, 015502). In our tests it is 0.7 eV too wide in TiO₂, whose shell is empty, and in LiCoO₂, whose cobalt has no moment, it is 6.5 eV where HSE06 gives 4.2.", "As the Fermi level rises through the gap, the defect's charge goes from +1 to −1. (+1/−1) lies 1.72 eV above the valence-band top and 0.77 eV below the conduction-band bottom. It takes more than one electron at once, but there the charge 0 lies 0.08 eV higher, so near that a negative U isn't shown.", "Counting from the valence-band top, the study from r²SCAN's energies, in HSE06's gap of 2.1 eV, has (+1/0) at 1.25 eV; (0/−1) at 1.33 eV. That puts (+1/0) 0.83 eV and (0/−1) 0.74 eV below HSE06's conduction-band bottom.", "At a charge of +1, it has 1 S at 1.35 Å. At a charge of −1, it has 1 Pt at 1.81 Å and 2 Ba at 2.58 to 2.62 Å.", "At a charge of −1 at least one starting structure didn't settle, or rearranged the whole cell, and is left out.", "Another form of this crystal is 4 meV per atom lower, so this one may be unstable to a distortion that this supercell can't hold."]}, "run_times": {"this_property": ["Our DFT code, r²SCAN DFPT permittivity and Born charges with their ground state (24 atoms, 36 k-points, further k-points of its own for the field's response): 2.9 min on 16 vCPUs (Intel Xeon).", "Our DFT code, RPA@r²SCAN dielectric matrix at one q-point with its ground state (24 atoms, 2 k-points, 2,400 empty bands, 100 eV screening cutoff): 2.2 min on 16 vCPUs (AMD EPYC).", "Our DFT code, DD-RSH-CAM single point (24 atoms, 32 k-points): 2.4 min on 32 vCPUs (AMD EPYC).", "Our DFT code, DD-RSH-CAM's screened stand-in single point with band energies (24 atoms, 32 k-points, bands at 3 k-points): 3.5 min on 32 vCPUs (AMD EPYC).", "Our DFT code, r²SCAN single point (24 atoms, 16 k-points): 16 s on 4 vCPUs (AMD EPYC).", "Our DFT code, HSE06 single point with band energies (24 atoms, 32 k-points, bands at 3 k-points): 3.0 min on 32 vCPUs (AMD EPYC).", "Our DFT code, r²SCAN single point with band energies (24 atoms, 75 k-points, bands at 4 k-points): 16 s on 16 vCPUs (AMD EPYC).", "Our DFT code, r²SCAN DFPT Γ-point phonons, permittivity and Born charges with their ground state (24 atoms, 36 k-points, further k-points of its own for the field's response): 3.7 min on 16 vCPUs (AMD EPYC).", "pydefect, finite-size charge corrections, 15 runs: 2 to 3 s each on 4 vCPUs (AMD EPYC), summing to 39 s.", "Its runs, timed or not, include those on the perfect crystal, and the semilocal search for the defect's structures."]}}